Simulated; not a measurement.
{"formula": "Y3CuSnS7", "space_group": "P6_3", "property": "Seebeck coefficient against doping and temperature", "of": {"carriers": "holes"}, "method": {"name": "Boltzmann equation at a constant relaxation time, on HSE06's bands with spin–orbit coupling, as our own script fitted them to its levels and r²SCAN's", "program": "The DFT code and BoltzTraP2 26.3.1", "known_error": "In our only tests with gaps over 1 eV in r²SCAN, on three oxides and TiCoSb, whose gaps reach 2.2 eV, it fell short of all 14 measured coefficients, typically by a third. Our checks add no k-points between the lines that a note describes, so a value can occasionally be off by several times what they show, above all where many bands cross near an edge, as in a supercell."}, "notes": ["Each mass is that of one parabolic band with as many holes and the same conductivity or Seebeck coefficient.", "The values without an axis are for grains of all orientations side by side.", "While one sign of carrier conducts, the coefficient depends on how the relaxation time changes with energy, and not on its length. The second set of values has scattering in proportion to the density of states, which in doped crystals missed measurements by more, nearly always falling short, and sometimes had the wrong sign.", "The highest power factor is sought among the dopings of 10¹⁷ to 10²¹ per cm³ that give the coefficient the carriers' own sign, and leave the Fermi level within 0.5 eV of the gap.", "Doping only moves the Fermi level in the static crystal's bands, which is crude at 10²¹ per cm³. Phonon drag and polarons are left out, and whether the crystal can be so doped or so heated isn't calculated.", "The remaining notes are on the crystal's structure and ground state.", "r²SCAN puts Cu's and Ag's filled d levels too high, so such a compound's gap is typically 0.6 to 1.1 eV too narrow, and can close."], "values": {"net_doping_per_cm3": [1e+18, 1e+19, 1e+20, 1e+21], "seebeck_coefficient_microvolt_per_K": {"300 K": [555, 358, 172, 49], "600 K": [654, 456, 262, 92], "900 K": [708, 509, 312, 127]}, "seebeck_coefficient_with_scattering_by_density_of_states_microvolt_per_K": {"300 K": [496, 299, 111, -16], "600 K": [587, 388, 193, 21], "900 K": [645, 447, 250, 63]}, "seebeck_coefficient_by_axis_microvolt_per_K": {"a": {"300 K": [554, 357, 171, 43], "600 K": [648, 450, 256, 83], "900 K": [700, 502, 305, 117]}, "c": {"300 K": [565, 368, 183, 78], "600 K": [682, 484, 292, 130], "900 K": [742, 544, 348, 164]}}, "conductivity_over_relaxation_time_1e18_per_ohm_m_s": {"300 K": [0.025, 0.25, 2.2, 11], "600 K": [0.015, 0.14, 1.4, 8.5], "900 K": [0.0092, 0.091, 0.88, 6.4]}, "conductivity_over_relaxation_time_by_axis_1e18_per_ohm_m_s": {"a": {"300 K": [0.032, 0.32, 2.9, 14], "600 K": [0.019, 0.18, 1.7, 10], "900 K": [0.011, 0.11, 1.1, 7.6]}, "c": {"300 K": [0.0098, 0.097, 0.91, 5.8], "600 K": [0.0067, 0.066, 0.64, 4.8], "900 K": [0.0049, 0.049, 0.48, 4.0]}}, "fermi_level_below_the_valence_band_top_eV": {"300 K": [-0.1, -0.04, 0.03, 0.14], "600 K": [-0.28, -0.16, -0.04, 0.11], "900 K": [-0.49, -0.31, -0.13, 0.07]}, "conductivity_mass_in_electron_masses": {"300 K": [1.1, 1.1, 1.3, 2.5], "600 K": [1.9, 1.9, 2.1, 3.3], "900 K": [3.1, 3.1, 3.2, 4.4]}, "seebeck_mass_in_electron_masses": {"300 K": [1.6, 1.6, 1.6, 1.7], "600 K": [1.7, 1.7, 1.7, 1.6], "900 K": [1.8, 1.8, 1.7, 1.6]}, "highest_power_factor_over_relaxation_time_1e10_W_per_m_K2_s": {"300 K": 6.6, "600 K": 11, "900 K": 12}, "doping_at_that_power_factor_per_cm3": {"300 K": 1e+20, "600 K": 3e+20, "900 K": 4e+20}, "seebeck_coefficient_at_that_power_factor_microvolt_per_K": {"300 K": 162, "600 K": 180, "900 K": 189}, "gap_of_these_bands_eV": 2.55}, "structure": {"cell": {"a": 9.736, "c": 6.259}, "sites": [["Y", "6c", 0.1526, 0.3602, 0], ["Cu", "2a", 0, 0, 0.3847], ["Sn", "2b", "1/3", "2/3", 0.5648], ["S", "2b", "1/3", "2/3", 0.184], ["S", "6c", 0.0831, 0.5612, 0.7449], ["S", "6c", 0.1161, 0.2607, 0.4173]], "relaxed_in": "r²SCAN", "starting_structure": "a calculated one from the Materials Project"}, "ground_state": {"method": "r²SCAN", "program": "dft", "energy_above_hull_meV_per_atom": 15, "magnetic_order": "none"}, "notes_on_the_results": {"notes": ["The bands are r²SCAN's, corrected by a fit to HSE06's own levels at 34 k-points. Near the edges the fit misses a point that is left out of it by about 8 meV, on average.", "The bands have a gap of 2.55 eV, against a gap of 1.83 eV in r²SCAN with spin–orbit coupling.", "Within 0.3 eV of their top, the valence bands have maxima at a point near k = (0, 0, 0.32) (2 valleys), at A (one valley, 0.08 eV lower) and at Γ (one valley, 0.11 eV lower). Here k is in the reciprocal axes of the conventional cell. Valleys with a barrier of under 15 meV between them count as one. Where two bands cross, the interpolation can make the crossing look like a valley.", "The sums count the calculated bands' states within 1.2 eV of the band edges, with BoltzTraP2's limit on the Fermi function's argument (fd._FD_XMAX) set to 60. For the second set, our script finds the mean squared velocity at each energy in bins of 0.005 meV, on up to eight randomly shifted k-meshes.", "BoltzTraP2 interpolated the bands from 660 k-points that symmetry leaves distinct, and misses further points near the edges by about 3 meV. The crystal's lattice planes lie up to 8.4 Å apart, so each k-point near a band edge was put on a line of 16 across the zone, at right angles to those planes. As a check, the sums were repeated with lines of half as many, with other random shifts. That changes the given tables of Seebeck coefficients and conductivities by 1% or less, with a coefficient's size taken as at least 86 μV/K and at most 500."]}, "run_times": {"this_property": ["r²SCAN+SOC single point with band energies, 9 runs (24 atoms, 36 k-points): from 26 s (bands at 4 k-points) to 91 s (bands at 68 k-points) on 16 vCPUs (AMD EPYC), summing to 8.5 min.", "Gaussian-process model of a hybrid's correction to the bands, 3 runs: 2 s each on 4 vCPUs (AMD EPYC), summing to 6 s.", "HSE06+SOC single point with band energies, 5 runs (24 atoms, 12 k-points, bands at 6 k-points, light settings): 4.9 to 5.5 min each on 32 vCPUs (AMD EPYC), summing to 26 min.", "r²SCAN+SOC single point with band energies, 7 runs (24 atoms, 36 k-points): from 2.2 min to 13 min (both of those: bands at 67 k-points) on 16 vCPUs (Intel Xeon), summing to 35 min.", "BoltzTraP2, band interpolation and Boltzmann transport, 2 runs (24 atoms, 30 bands): 64 s (512 irreducible k-points) and 77 s (660 irreducible k-points) on 4 vCPUs (AMD EPYC).", "BoltzTraP2, band interpolation and search for valleys (24 atoms, 30 bands, 202 irreducible k-points): 7 s on 4 vCPUs (AMD EPYC).", "Together these used 26 vCPU-hours."]}}